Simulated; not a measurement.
{"formula": "NH4NaS", "space_group": "R-3m", "property": "electric field gradients and quadrupole couplings", "method": {"name": "r²SCAN+rVV10", "program": "dft", "known_error": "In our tests on 74 crystals, 83 quadrupole couplings of various elements lay typically 10% from the measured ones, and within 25% four times in five, though small ones can be far off."}, "notes": ["The gradients are for atoms at rest. Vzz is the tensor's principal value of largest size. A coupling is the size of eQVzz/h, for the isotope's tabulated quadrupole moment Q (Stone, IAEA, INDC(NDS)-0833, 2021). A site's number counts its element's sites in the structure's order.", "Our tests had no ²H, and no ¹⁴N in a molecule. Where water or a CH₃, NH₃ or NH₄ group turns, a measured coupling is an average, and can be far smaller.", "The remaining notes are on the crystal's structure and ground state.", "The gap in r²SCAN+rVV10 is typically 20 to 30% too narrow, by our tests."], "structure": {"cell": {"a": 4.876, "c": 25.056}, "sites": [["Na", "6c", 0, 0, 0.127], ["N", "6c", 0, 0, 0.3709], ["H", "6c", 0, 0, 0.3293], ["H", "18h", 0.1157, 0.8843, 0.3867], ["S", "6c", 0, 0, 0.2375]], "relaxed_in": "r²SCAN+rVV10", "starting_structure": "a calculated one from the Alexandria database"}, "values": {"sites": {"Na": {"Vzz_1e21_V_per_m2": -0.026, "asymmetry": 0.0, "Vzz_axis": "along c (towards a neighbouring S)", "isotope": "23Na", "quadrupole_coupling_size_MHz": 0.066, "highest_NQR_line_MHz": 0.033}, "N": {"Vzz_1e21_V_per_m2": 0.87, "asymmetry": 0.0, "isotope": "14N", "quadrupole_coupling_size_MHz": 0.43, "highest_NQR_line_MHz": 0.323}, "H1": {"Vzz_1e21_V_per_m2": 2.57, "asymmetry": 0.0, "isotope": "2H", "quadrupole_coupling_size_MHz": 0.178, "highest_NQR_line_MHz": 0.133}, "H2": {"Vzz_1e21_V_per_m2": 2.21, "asymmetry": 0.02, "isotope": "2H", "quadrupole_coupling_size_MHz": 0.153, "highest_NQR_line_MHz": 0.115}, "S": {"Vzz_1e21_V_per_m2": 0.45, "asymmetry": 0.0, "isotope": "33S", "quadrupole_coupling_size_MHz": 0.754, "highest_NQR_line_MHz": 0.377}}}, "ground_state": {"method": "r²SCAN+rVV10", "program": "dft", "energy_above_hull_meV_per_atom": 17, "magnetic_order": "none"}, "run_times": {"this_property": ["r²SCAN+rVV10 single point with electric field gradients (14 atoms, 256 k-points): 12 s on 4 vCPUs (Intel Xeon)."]}}